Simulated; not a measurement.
{"formula": "Rb2V4O9", "space_group": "P4_2/m", "property": "lattice thermal conductivity", "of": {"temperature_K": 600}, "method": {"name": "the phonons' Boltzmann equation with three-phonon, four-phonon and isotope scattering but none by spins, and wave-like tunnelling between branches, on forces from r²SCAN+U", "program": "The DFT code, phono3py 4.13 and FourPhonon 1.3, with our own scripts for the force constants", "known_error": "In our tests near 300 K, some in PBEsol, crystals that were too anharmonic for this method or had imaginary modes came out at 0.3 to 4 times the measured value."}, "notes": ["The crystal is taken as perfectly ordered, and any mixing of its elements on one kind of site, as in a solid solution, would usually lower the conductivity, and greatly if their masses differ widely.", "The forces are those of the antiferromagnetic state that was calculated, at 0 K. Heat that the spins carry is left out, and so is their scattering of phonons. That scattering would lower the lattice's part, above all where the spins are disordered. In our test at 300 K, MnF₂, MnO and MnTe, and NiO and Fe₂O₃ with a U, came out at 0.7 to 1.4 times their measured conductivities, but Cr₂O₃ at 3.4 times.", "An element's sites are numbered in the order in which the structure lists them.", "Wavevectors q are in the reciprocal axes of the conventional cell.", "The remaining notes are on the crystal's structure and ground state.", "r²SCAN+U can choose the wrong magnetic order, or give one to a crystal that really has none.", "A U can give moments to a compound with one d electron that really has none, as it does the metal SrVO₃, and VO₂, whose ions really pair."], "caution": "Some of these results are doubtful; see the notes after them.", "structure": {"cell": {"a": 5.657, "c": 14.894}, "sites": [["Rb", "4j", 0.2465, 0.2692, 0], ["V", "8k", 0.1457, 0.2881, 0.3008], ["O", "2e", 0, 0, 0.25], ["O", "8k", 0.1878, 0.6231, 0.2869], ["O", "8k", 0.2275, 0.7749, 0.0967]], "relaxed_in": "r²SCAN+U (U = 1 eV on V)", "starting_structure": "a calculated one from the Materials Project"}, "values": {"conductivity_W_per_m_K": null}, "ground_state": {"method": "r²SCAN+U", "program": "dft", "energy_above_hull_meV_per_atom": 0, "magnetic_order": "antiferromagnetic", "kind_of_order_is_decided_in_this_method": false}, "notes_on_the_results": {"notes": ["The conductivity isn't settled, since at 600 K the calculated widths of its phonons are on average 19.6% of their frequencies, counting none as over 100%, and we trust this perturbation theory only up to 8%. Without four-phonon scattering, whose calculated rates are unsure once they are so high, the mean width would be 11.5%. The fitted force constants give no imaginary phonon.", "The solution itself came to 0.91 W/(m K), as a mean over directions. That and the figures below may be far off, and count as no values. In our tests, crystals that were too anharmonic mostly came out at 0.4 to 0.9 times their measured conductivities, but CuI at 4 times. The force constants were fitted to the forces in 24 randomly displaced supercells, with Born charges found by perturbation theory with PBEsol+U, on the crystal as relaxed in that, with a U of 2.4 eV on V.", "By direction, the solution came to 1.04 W/(m K) in the plane of a and b, and 0.65 along c.", "The heat capacity is 2.38 MJ/(m³ K). In displacements as large as classical thermal motion's, the cubic forces are 24% of the harmonic ones. The strongest bonds set that figure, which says little of a loosely held atom. Over all the modes, most of which carry little heat, the phonons' widths are on average 19.6% of their frequencies, and would be 11.5% without four-phonon scattering. Four-phonon collisions make 28% of the scattering of those that carry the heat.", "Half of the heat is carried by phonons below 329 cm⁻¹, and nine tenths below 678, in a spectrum that reaches 1026 and whose widest gap runs from 757 to 931. Half is carried by free paths of over 0.49 nm, in modes that hold 10% of the heat capacity. Half is carried by phonons that are faster than 1.8 km/s, and half by those that live longer than 0.28 ps. These medians follow whichever modes still carry the heat, so more scattering can raise them.", "By frequency, in steps of 100 cm⁻¹ from zero, the shares of the heat are 25, 7, 10, 23, 10, 9, 7 and 5%, with 3% above 800. By branch, counted from the lowest at each wavevector, the first 6 carry 3, 11, 2, 1, 2 and 0%, and the other 84 together 80%.", "These are the 8 modes with the largest shares of the heat on this mesh of 147 wavevectors, each with its number of equivalent wavevectors, its frequency, speed and lifetime, and their joint share: branch 2 at q = (1/7, 0, 0), ×4, 23 cm⁻¹, 3.0 km/s, 6.3 ps, 8.3%; branch 74 at q = (1/7, 0, 1/3), ×8, 630 cm⁻¹, 6.5 km/s, 0.18 ps, 1.1%; branch 1 at q = (1/7, 0, 1/3), ×8, 24 cm⁻¹, 2.5 km/s, 0.56 ps, 0.9%; branch 5 at q = (0, 0, 1/3), ×2, 31 cm⁻¹, 4.0 km/s, 0.86 ps, 0.9%; branch 3 at q = (1/7, 0, 1/3), ×8, 29 cm⁻¹, 2.0 km/s, 0.81 ps, 0.8%; branch 2 at q = (1/7, 0, 1/3), ×8, 26 cm⁻¹, 2.6 km/s, 0.57 ps, 0.7%; branch 5 at q = (1/7, 0, 1/3), ×8, 38 cm⁻¹, 2.8 km/s, 0.32 ps, 0.7%; branch 4 at q = (1/7, 0, 0), ×4, 36 cm⁻¹, 3.3 km/s, 0.40 ps, 0.7%. The modes nearest Γ also stand for the longer waves that the mesh misses, so their shares, and those of the lowest frequencies, depend on the mesh. The four-phonon rates are sampled at random, so the lifetime and share of a mode that is scattered mostly that way can be far off.", "It would be 23% higher without four-phonon scattering, 1% higher with one isotope of each element, and 1% lower by relaxation times, which treat every collision as resisting the flow. Tunnelling between modes gives 66% of it, or 0.60 W/(m K), which is left out of the shares of the heat above. In grains of 100 nm, whose walls scatter every phonon, it is 0.90 W/(m K), or 99% as much. That includes 0.60 W/(m K) of tunnelling, which was calculated again with the walls' scattering added to the modes' widths. Of the heat in those grains, tunnelling aside, half is carried below 334 cm⁻¹ and nine tenths below 680, and the lowest three branches carry 14%. With tunnelling, the conductivity within such a grain is 1.03 W/(m K) along a, 1.03 along b and 0.65 along c. Tunnelling isn't calculated again for the mean values without four-phonon scattering and with one isotope of each element, but is held at 0.60 W/(m K).", "By the fitted force constants, the lowest optical mode at Γ is 12 cm⁻¹, moving the atoms mostly perpendicular to c, with 52% of its kinetic energy on V, 38% on O (18% on O3 and 16% on O2) and 10% on Rb; and the lowest mode of the waves that double the cell, at Z, is 3 cm⁻¹, moving the atoms mostly perpendicular to c, with 43% of its kinetic energy on V, 31% on O (14% on O3 and 13% on O2) and 25% on Rb. Under 40 cm⁻¹ the fit can be off by tens of cm⁻¹, and can hide a weak instability. A mode can be low because its atoms are heavy, so these shares needn't show which atom is held most loosely.", "At 600 K its phonons are strongly damped. Heat then also shifts their frequencies, which is left out, and can change the value by a third or more.", "Its harmonic spectrum, by frozen waves, leaves it unsettled whether any mode is imaginary. The lowest came out at 7i cm⁻¹ at Z.", "The remaining notes are on the crystal's structure and ground state.", "The magnetic order is undecided, since the lowest states are too close to rank with confidence."]}, "run_times": {"this_property": ["Drawing of randomly displaced supercells: 3 s on 4 vCPUs (AMD EPYC).", "r²SCAN+U single point, 28 runs (spin-polarised): from 67 s (180 atoms, 2 k-points) to 13 min (300 atoms, 3 k-points) on 16 vCPUs (AMD EPYC), summing to 87 min.", "PBEsol+U single point, 3 runs (60 atoms, spin-polarised): from 12 s (18 k-points) to 36 s (75 k-points) on 16 vCPUs (AMD EPYC), summing to 63 s.", "PBEsol+U search for the lowest filling of the orbitals (60 atoms, 4 k-points, spin-polarised, light settings): 30 s on 4 vCPUs (AMD EPYC).", "PBEsol+U relaxation (60 atoms, 18 k-points, spin-polarised, 5 steps): 23 s on 16 vCPUs (AMD EPYC).", "PBEsol+U single point with band energies, 3 runs (60 atoms, 75 k-points, spin-polarised): from 37 s (bands at 10 k-points) to 1.7 min (bands at 18 k-points) on 16 vCPUs, summing to 3.0 min.", "PBEsol+U DFPT permittivity and Born charges with their ground state (60 atoms, 16 k-points, further k-points of its own for the field's response, spin-polarised): 1.9 min on 16 vCPUs (AMD EPYC).", "phono3py and FourPhonon, phonon Boltzmann transport with three-phonon scattering and randomly sampled four-phonon processes, after a fit of force constants to given forces (30 atoms, 147 three-phonon q-points): 7.3 min on 16 vCPUs (AMD EPYC).", "Together these used 27 vCPU-hours."]}}